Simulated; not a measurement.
{"formula": "CaPu4O12", "space_group": "C2/m", "property": "band gap", "method": {"name": "HSE06, without phonons or spin–orbit coupling", "program": "dft", "known_error": "We have no test on such magnets, and in our tests on four magnetic dioxides of actinides HSE06 missed the measured gap by 0.3 eV on average."}, "notes": ["Whether the gap is direct is judged in the zone of the magnetic cell, which is twice as large as the crystal's primitive cell and folds its bands.", "Spin–orbit coupling, which is left out, splits a partly filled f shell, and may change this gap markedly.", "The remaining notes are on the crystal's structure and ground state.", "A partly filled 5f shell has several states in r²SCAN, and a calculation can end in one that is up to 0.1 eV per atom above the lowest, with another gap and another ranking of the magnetic orders. An order of the 5f electrons can distort a crystal far more here than it really does: in our tests it strained a cubic one by 3.5%.", "r²SCAN puts the filled 5f levels of plutonium too high and the empty ones too low, so the real gap may be much wider than r²SCAN's, as it was by 1.5 to 2 eV in our tests of three dioxides.", "r²SCAN can choose the wrong magnetic order, or give one to a crystal that really has none."], "caution": "The crystal's structure or ground state is in some doubt; see the notes after the results.", "structure": {"cell": {"a": 11.338, "b": 8.219, "c": 8.115, "beta": 133.54}, "sites": [["Ca", "2a", 0, 0, 0], ["Pu", "4e", 0.25, 0.25, 0], ["Pu", "4f", 0.25, 0.25, 0.5], ["O", "4i", 0.2271, 0, 0.4138], ["O", "4i", 0.2391, 0, 0.055], ["O", "8j", 0.0188, 0.2488, 0.8335], ["O", "8j", 0.2005, 0.2009, 0.667]], "relaxed_in": "r²SCAN", "starting_structure": "a calculated one from the Alexandria database"}, "values": {"band_gap_eV": 2.11, "gap_type": "direct", "least_direct_gap_eV": 2.11, "band_gap_with_spin_orbit_eV": null}, "ground_state": {"method": "r²SCAN", "program": "dft", "energy_above_hull_meV_per_atom": 131, "band_gap_eV": 0.51, "band_gap_with_spin_orbit_eV": 0.44, "magnetic_order": "antiferromagnetic"}, "notes_on_the_results": {"notes": ["HSE06 with spin–orbit coupling isn't set up here for magnets. The change that the coupling makes in r²SCAN would leave a gap of 2.04 eV, but what it does to this partly filled shell there needn't hold in HSE06.", "The remaining notes are on the crystal's structure and ground state.", "The crystal's relaxation began in space group I4/mmm with 17 atoms in the primitive cell, and didn't keep that symmetry.", "The ground state's moments on plutonium are the spins alone, without the orbital moments that spin–orbit coupling brings. The real moments on plutonium, and their order, may be quite different, or they may vanish.", "Against the structure on which the magnetic orders were first compared, the lowest one's relaxation strains the crystal by up to 1.9% and shifts atoms by up to 0.27 Å.", "The ground state's band edges weren't searched for again with spin–orbit coupling, so its gap with that may be too wide."]}, "run_times": {"this_property": ["HSE06 single point with band energies, 2 runs (34 atoms, 16 k-points, bands at 3 k-points, spin-polarised): 13 to 28 min each on 32 vCPUs (Intel Xeon).", "PBEsol+U single point, 2 runs (34 atoms, 4 k-points, spin-polarised): 39 to 53 s each on 4 vCPUs (Intel Xeon).", "PBEsol+U search for the lowest filling of the orbitals (34 atoms, 4 k-points, spin-polarised, light settings): 3.0 min on 4 vCPUs (Intel Xeon).", "Together these used 22 vCPU-hours."]}}